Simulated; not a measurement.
{"formula": "BiNb3O9", "space_group": "P2_1/m", "property": "band gap", "method": {"name": "HSE06, without phonons or spin–orbit coupling, but for the values that name the coupling", "program": "dft", "known_error": "In our tests on 25 oxides of early transition metals to which it gave 2 to 4 eV, HSE06 missed the measured gap, mostly an edge of absorption, by 0.4 eV on average, and was usually too wide."}, "notes": ["The change that spin–orbit coupling makes to the gap is from HSE06 made self-consistent with it.", "Coordinates of k are in the reciprocal axes of the conventional cell."], "structure": {"cell": {"a": 5.379, "b": 7.533, "c": 8.259, "beta": 92.17}, "sites": [["Bi", "2e", 0.0384, 0.25, 0.4396], ["Nb", "2a", 0, 0, 0], ["Nb", "4f", 0.4756, 0.0073, 0.701], ["O", "2e", 0.0887, 0.25, 0.9833], ["O", "2e", 0.3471, 0.25, 0.6593], ["O", "2e", 0.4348, 0.25, 0.3108], ["O", "4f", 0.1556, 0.5569, 0.7885], ["O", "4f", 0.2651, 0.5386, 0.4662], ["O", "4f", 0.3201, 0.552, 0.1214]], "relaxed_in": "r²SCAN", "starting_structure": "a calculated one from the Alexandria database"}, "values": {"band_gap_eV": 3.44, "gap_type": "direct", "valence_top_at": "zone-boundary point k = (0.5, 0, 0)", "conduction_bottom_at": "zone-boundary point k = (0.5, 0, 0)", "least_direct_gap_eV": 3.44, "band_gap_with_spin_orbit_eV": 3.37, "least_direct_gap_with_spin_orbit_eV": 3.37}, "ground_state": {"method": "r²SCAN", "program": "dft", "energy_above_hull_meV_per_atom": 13, "band_gap_eV": 2.64, "band_gap_with_spin_orbit_eV": 2.59, "magnetic_order": "none"}, "run_times": {"this_property": ["HSE06 single point with band energies, 2 runs (26 atoms, bands at 2 k-points): 20 s (12 k-points) and 31 s (36 k-points) on 16 vCPUs (AMD EPYC).", "HSE06+SOC single point with band energies (26 atoms, 12 k-points, bands at 2 k-points): 99 s on 32 vCPUs (AMD EPYC).", "Together these used 66 vCPU-minutes."]}}